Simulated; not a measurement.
{"formula": "V3Rh2Ir", "space_group": "Cmmm", "property": "orbital make-up of the electronic states", "method": {"name": "r²SCAN, with Löwdin's projections of the states", "program": "our DFT code", "known_error": "In our tests on 61 crystals, our DFT code and VASP agreed within 0.05 eV on a centre and 1 point on a share nine times in ten, but another choice of orbitals often changes a share by 10 to 60% of itself, and typically moves a centre by 0.1 eV, or by 0.3 for an early metal's d and 0.7 for a metal's p."}, "notes": ["Our DFT code projects the states on free atoms' orbitals, made orthogonal by Löwdin's method, and our own script averages over energy, so counts and shares are approximate.", "A shell's centre is the mean energy of the middle 80% of its filled states, over all its element's atoms, and its marks are the means around their 10% and 90% points. Its count includes its share of the bonds, so a formally empty shell has one too.", "Energies are from the Fermi level, and states are counted down to −12 eV, or −17 for V 3d. A shell may have gaps between its marks, so its centre is a mean and needn't be a level. Weight in a distant band can pull a mark far out, and the centre too.", "Densities of states are of both spins, and are converged to about 5%, except beside narrow peaks and in dips. Those at the Fermi level are averaged over about 0.1 eV, so beside a steep edge they take in its tail.", "The rest of the states lies in shells that aren't named, such as most elements' outer s, or in no orbital, as between the atoms. Most metals' empty p shells aren't projected on, so their neighbours' counts and shares take in part of that weight.", "These states are calculated without spin–orbit coupling, which would split Ir 5d.", "The remaining notes are on the crystal's structure and ground state.", "r²SCAN can give a metal moments that are too large, or that the real one lacks, and can choose the wrong order."], "caution": "The crystal's structure or ground state is in some doubt; see the notes after the results.", "structure": {"cell": {"a": 3.87, "b": 11.682, "c": 7.229}, "sites": [["V", "4k", 0, 0, 0.2505], ["V", "8n", 0, 0.332, 0.2503], ["Rh", "2b", 0.5, 0, 0], ["Rh", "2c", 0.5, 0, 0.5], ["Rh", "4i", 0, 0.1668, 0], ["Ir", "4j", 0, 0.166, 0.5]], "relaxed_in": "r²SCAN", "starting_structure": "a calculated one from the Alexandria database"}, "values": {"filled_shells": {"V 3d": {"electrons_per_atom": 3.8, "centre_eV": -2.08, "lower_mark_eV": -4.8, "upper_mark_eV": -0.3}, "Rh 4d": {"electrons_per_atom": 8.3, "centre_eV": -3.19, "lower_mark_eV": -5.0, "upper_mark_eV": -1.2}, "Ir 5d": {"electrons_per_atom": 7.9, "centre_eV": -3.61, "lower_mark_eV": -5.4, "upper_mark_eV": -1.3}}, "states_at_the_fermi_level_per_eV_per_atom": 0.85, "mean_states_per_eV_per_atom_in_ranges_from_the_fermi_level": {"−1.5 to 0 eV": 1.04, "−0.3 to 0 eV": 0.91, "0 to 0.3 eV": 0.79, "0 to 1.5 eV": 1.14}, "shares_at_the_fermi_level_percent": {"V 3d": 67, "Rh 4d": 15, "Ir 5d": 6, "the rest": 11}, "states_at_the_fermi_level_per_eV_per_atom_of_its_element": {"V 3d": 1.14, "Rh 4d": 0.39, "Ir 5d": 0.33}}, "ground_state": {"method": "r²SCAN", "program": "our DFT code", "energy_above_hull_meV_per_atom": 40, "magnetic_order": "antiferromagnetic"}, "notes_on_the_results": {"notes": ["Within 1.5 eV of the Fermi level the density of states, per eV and atom and averaged over about 0.1 eV, is highest (1.68) at +1.25 eV. Within 1.5 eV of the Fermi level it is lowest (0.76) at +0.20 eV.", "The remaining notes are on the crystal's structure and ground state.", "In its magnetic order, a distortion strains the crystal by up to 0.3%, which is averaged out in the structure that is given."]}, "run_times": {"this_property": ["Our DFT code, r²SCAN single point with density of states (24 atoms, 150 k-points, 891-point k-mesh for the density of states, spin-polarised): 5.5 min on 16 vCPUs (AMD EPYC)."]}}